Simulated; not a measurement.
{"formula": "MnSn2F6", "space_group": "C2/c", "property": "magnetic ground state among collinear orders", "method": {"name": "r²SCAN+U+rVV10 (U = 1.7 eV on Mn)", "program": "dft", "known_error": "On oxides and halides with a U in our tests, it told rightly whether a magnet has a net moment or is an antiferromagnet in 158 of 184, missed measured ordered moments by 0.3 μB on average, and gave an order to 10 of 11 that really have none. Its competing phases and elements may have used any of our builds. Put on one zero, their energies agreed within 0.13 meV per atom in nine of ten, but about one magnetic run in fifty ended in another state."}, "notes": ["The moments are spins alone, and a site's is that within a sphere whose radius is about 0.4 of its atom's shortest bond.", "A label such as F1 counts that element's sites, in the structure's order.", "The values with spin–orbit coupling rest on a further run, with no atom moved and the spins started along c. All the others leave it out.", "In our tests on five chlorides and bromides, the gap in r²SCAN with a U was up to 1.5 eV too narrow. We have tested no fluoride, whose gap may be several eV too narrow."], "caution": "Some of these results are doubtful; see the notes after them.", "structure": {"cell": {"a": 10.21, "b": 11.596, "c": 5.527, "beta": 111.93}, "sites": [["Mn", "4e", 0, 0.0794, 0.25], ["Sn", "8f", 0.1851, 0.374, 0.2112], ["F", "8f", 0.1418, 0.0058, 0.0985], ["F", "8f", 0.1284, 0.2072, 0.466], ["F", "8f", 0.1196, 0.4448, 0.4863]], "relaxed_in": "r²SCAN+U+rVV10 (U = 1.7 eV on Mn)", "starting_structure": "a calculated one from the Alexandria database"}, "values": {"magnetic_order": "ferromagnetic", "kind_of_order_is_decided_in_this_method": false, "net_moment_μB_per_formula_unit": 5.0, "magnetisation_T": 0.38, "site_moments_μB": {"Mn": 4.17, "F1": 0.05, "F2": 0.03}, "with_spin_orbit": {"sizes_of_spin_moments_μB": {"Mn": 4.17}, "net_spin_moment_μB_per_formula_unit": 5.0}, "without_it_on_the_same_k_points": {"sizes_of_spin_moments_μB": {"Mn": 4.17}, "net_spin_moment_μB_per_formula_unit": 5.0}, "list_of_orders": [{"order": "spins opposed in none of the Mn–Mn pairs at 3.32 Å and all at 6.23 Å", "energy_meV_per_magnetic_atom": -0.1}, {"order": "spins opposed in none of the Mn–Mn pairs at 3.32 Å and half at 6.23 Å", "energy_meV_per_magnetic_atom": 0.0}, {"order": "parallel spins", "energy_meV_per_magnetic_atom": 0}, {"order": "spins opposed in half of the Mn–Mn pairs at 3.32 Å and all at 6.23 Å", "energy_meV_per_magnetic_atom": 0.8}, {"order": "spins opposed in all of the Mn–Mn pairs at 3.32 Å and all at 6.23 Å", "energy_meV_per_magnetic_atom": 2.0}]}, "ground_state": {"method": "r²SCAN+U+rVV10", "program": "dft", "energy_above_hull_meV_per_atom": 57}, "notes_on_the_results": {"notes": ["By their coarse meshes of k-points, the list's energies can be several meV off.", "The magnetic order is undecided, since the lowest states are too close to rank with confidence. One of them has opposed spins and no net moment, and the values are for another.", "No state is clearly lower than this one, of those found from 14 collinear starts. The list's distances and energies, per Mn, are from rougher runs with fewer k-points, on the structure relaxed from parallel spins. With the full k-points, and relaxed only where that promised a gain, the best other state lies 0.1 meV per Mn lower. That is so slight that parallel spins are shown by convention. The gap depends on the order: in r²SCAN+U+rVV10 and on the same k-points, another state, with opposed spins and no net moment, has a gap that is 0.14 eV wider. The list leaves out further states, from +0.9 up."]}}